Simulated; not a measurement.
{"formula": "CsInSnBr4", "space_group": "I4mm", "property": "electric field gradients and quadrupole couplings", "method": {"name": "r²SCAN+rVV10", "program": "dft", "known_error": "In our tests on 74 crystals, 83 quadrupole couplings of various elements lay typically 10% from the measured ones, and within 25% four times in five, though small ones can be far off."}, "notes": ["The gradients are for atoms at rest. Vzz is the tensor's principal value of largest size. A coupling is the size of eQVzz/h, for the isotope's tabulated quadrupole moment Q (Stone, IAEA, INDC(NDS)-0833, 2021). A site's number counts its element's sites in the structure's order.", "Spin–orbit coupling is left out, which can move the gradients at and beside In and Sn. In our tests it moved some heavy elements' by next to nothing, and Bi's in Bi₂Se₃ by over half.", "The remaining notes are on the crystal's structure and ground state.", "The gap of a halide in r²SCAN+rVV10 is typically 25 to 35% too narrow, by our tests.", "With spin–orbit coupling a gap in r²SCAN+rVV10 is usually too narrow, so it needn't be nearer the real one than the gap without."], "structure": {"cell": {"a": 5.73, "c": 17.138}, "sites": [["Cs", "2a", 0, 0, 0], ["In", "2a", 0, 0, 0.2802], ["Sn", "2a", 0, 0, 0.6387], ["Br", "2a", 0, 0, 0.4484], ["Br", "2a", 0, 0, 0.7987], ["Br", "4b", 0, 0.5, 0.1392]], "relaxed_in": "r²SCAN+rVV10", "starting_structure": "a calculated one from the Alexandria database"}, "values": {"sites": {"Cs": {"Vzz_1e21_V_per_m2": -3.36, "asymmetry": 0.0, "isotope": "133Cs", "quadrupole_coupling_size_MHz": 0.279, "highest_NQR_line_MHz": 0.06}, "In": {"Vzz_1e21_V_per_m2": -13.2, "asymmetry": 0.0, "isotope": "115In", "quadrupole_coupling_size_MHz": 246, "highest_NQR_line_MHz": 41.0}, "Sn": {"Vzz_1e21_V_per_m2": -2.01, "asymmetry": 0.0}, "Br1": {"Vzz_1e21_V_per_m2": 12.9, "asymmetry": 0.0, "Vzz_axis": "along c (towards a neighbouring In)", "isotope": "79Br", "quadrupole_coupling_size_MHz": 96.5, "highest_NQR_line_MHz": 48.3}, "Br2": {"Vzz_1e21_V_per_m2": 18.3, "asymmetry": 0.0, "Vzz_axis": "along c (towards a neighbouring Sn)", "isotope": "79Br", "quadrupole_coupling_size_MHz": 137, "highest_NQR_line_MHz": 68.3}, "Br3": {"Vzz_1e21_V_per_m2": 22.0, "asymmetry": 0.09, "Vzz_axis": "at right angles to c (towards a neighbouring Sn)", "isotope": "79Br", "quadrupole_coupling_size_MHz": 164, "highest_NQR_line_MHz": 82.2}}}, "ground_state": {"method": "r²SCAN+rVV10", "program": "dft", "energy_above_hull_meV_per_atom": 113, "magnetic_order": "none"}, "notes_on_the_results": {"notes": ["By Löwdin's projections, Br1's p orbital along the axis of Vzz holds 1.70 electrons, and the two across it 1.88 each on average; Br2's p orbital along the axis of Vzz holds 1.65 electrons, and the two across it 1.88 each on average; Br3's p orbital along the axis of Vzz holds 1.62 electrons, and the two across it 1.86 each on average. These counts move charge from anions to cations, so they compare only between sites with like neighbours, and to about 0.03 electron. In our tests such counts followed large changes of a gradient, but not always those of about 10%."]}, "run_times": {"this_property": ["r²SCAN+rVV10 single point with electric field gradients (7 atoms, 147 k-points): 20 s on 4 vCPUs (Intel Xeon).", "r²SCAN+rVV10 single point (7 atoms, 147 k-points): 25 s on 4 vCPUs (Intel Xeon).", "Together these used 3.0 vCPU-minutes."]}}